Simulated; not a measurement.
{"formula": "Ca3La2Pd4", "space_group": "P2_1/c", "property": "electric field gradients and quadrupole couplings", "method": {"name": "r²SCAN", "program": "our DFT code", "known_error": "In our tests on 74 crystals, 83 quadrupole couplings of various elements lay typically 10% from the measured ones, and within 25% four times in five, though small ones can be far off."}, "notes": ["The gradients are for atoms at rest. Vzz is the tensor's principal value of largest size. A coupling is the size of eQVzz/h, for the isotope's tabulated quadrupole moment Q (Stone, IAEA, INDC(NDS)-0833, 2021). A site's number counts its element's sites in the structure's order."], "caution": "Some of these results are doubtful; see the notes after them.", "values": {"sites": {"Ca1": {"Vzz_1e21_V_per_m2": 0.76, "asymmetry": 0.73, "isotope": "43Ca", "quadrupole_coupling_size_MHz": 0.753, "highest_NQR_line_MHz": 0.152}, "Ca2": {"Vzz_1e21_V_per_m2": 1.38, "asymmetry": 0.43, "isotope": "43Ca", "quadrupole_coupling_size_MHz": 1.36, "highest_NQR_line_MHz": 0.287}, "La": {"Vzz_1e21_V_per_m2": 1.7, "asymmetry": 0.62, "Vzz_axis": "at 35° to its shortest bond (to Pd)", "isotope": "139La", "quadrupole_coupling_size_MHz": 8.46, "highest_NQR_line_MHz": 1.74}, "Pd1": {"Vzz_1e21_V_per_m2": -6.54, "asymmetry": 0.38, "isotope": "105Pd", "quadrupole_coupling_size_MHz": 104, "highest_NQR_line_MHz": 30.5}, "Pd2": {"Vzz_1e21_V_per_m2": 5.89, "asymmetry": 0.79, "isotope": "105Pd", "quadrupole_coupling_size_MHz": 93.9, "highest_NQR_line_MHz": 25.7}}}, "structure": {"cell": {"a": 7.942, "b": 7.912, "c": 7.603, "beta": 108.4}, "sites": [["Ca", "2a", 0, 0, 0], ["Ca", "4e", 0.2506, 0.1755, 0.7533], ["La", "4e", 0.3075, 0.6824, 0.9285], ["Pd", "4e", 0.0262, 0.6304, 0.127], ["Pd", "4e", 0.4245, 0.0257, 0.149]], "relaxed_in": "r²SCAN", "starting_structure": "a calculated one from the Alexandria database"}, "ground_state": {"method": "r²SCAN", "program": "our DFT code", "energy_above_hull_meV_per_atom": 9, "magnetic_order": "none"}, "notes_on_the_results": {"notes": ["At La, a coarser mesh of k-points changes the gradient by 5%.", "The gradient at Pd1 and Pd2 is what is left of large parts that cancel. In our repeats of gradients over 0.3 × 10²¹ V/m² that passed our other checks, our DFT code's and VASP's sizes differed by over a quarter at 3 of 36 sites of Pd and 12 of 55 of Pt.", "At Ca1, Ca2, Pd1 and Pd2, a coarser mesh of k-points may change the gradient by up to a quarter, or by 0.04 × 10²¹ V/m² where it is small."]}, "run_times": {"this_property": ["Our DFT code, r²SCAN single point with electric field gradients, 2 runs (18 atoms): 31 s (192 k-points) and 75 s (432 k-points) on 16 vCPUs (AMD EPYC)."]}}